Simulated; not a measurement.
{"formula": "CuGaS2", "space_group": "I-42d", "property": "the optical frequencies, with the atoms that move in each", "method": {"name": "lattice dynamics at Γ, starting from the crystal as relaxed in r²SCAN0", "program": "our DFT code", "run_in": "r²SCAN0", "as_run": ["Our DFT code calculated the vibrations at Γ by perturbation theory in r²SCAN0, for the relaxed crystal. The force constants come from a coarser k-mesh than usual, and are corrected by the change that r²SCAN shows between the two."], "in_general": "The harmonic frequencies at the zone centre of the primitive cell are calculated in the ground state's own method and magnetic order, for a metal or an insulator. They leave out the longitudinal shift, anharmonicity and the rest of the zone, so they can't show that a crystal is stable. Against 15 or more crystals' measurements, r²SCAN's and HSE06's highest frequency was typically 2 or 3% off, more if soft. Our DFT code gives the force constants, or VASP the forces on displaced atoms, from which our own scripts take them. The scripts impose the crystal's symmetry and the acoustic sum rule, and find the modes."}, "notes": ["Our DFT code calculated the vibrations at Γ by perturbation theory in r²SCAN0, for the relaxed crystal. The force constants come from a coarser k-mesh than usual, and are corrected by the change that r²SCAN shows between the two."], "values": {"lowest_optical_vibration_at_Γ_in_cm⁻¹": 82, "highest_vibration_at_Γ_without_the_longitudinal_shift_in_cm⁻¹": 377}, "structure": {"cell": {"a": 5.336, "c": 10.474}, "sites": [["Cu", "4a", 0, 0, 0], ["Ga", "4b", 0, 0, 0.5], ["S", "8d", 0.2563, 0.25, 0.125]], "relaxed_in": "r²SCAN0", "starting_structure": "a measured one from the Crystallography Open Database"}, "notes_on_the_results": {"notes": ["Optical vibrations at Γ in cm⁻¹, each with the element that has the largest share of its kinetic energy: 82 (×2, 77% Cu), 102 (53% Cu), 103 (82% Cu), 124 (×2, 50% Ga), 171 (×2, 49% Ga), 207 (70% Ga), 253 (75% S), 263 (×2, 81% S), 291 (100% S), 319 (100% S), 338 (×2, 64% S), 366 (81% S), 372 (×2, 82% S), 372 (100% S), 377 (83% S). In a polar crystal these are the transverse frequencies.", "Each element's frequency in cm⁻¹, if one of its atoms moved in every primitive cell, all in step, with the other atoms held, as a root mean square over sites and directions: Cu 128, Ga 213 and S 303. The root mean square of all the frequencies at Γ, with the three acoustic ones as zero, is 248 cm⁻¹."]}, "run_times": {"this_calculation": ["Our DFT code, r²SCAN0 DFPT Γ-point phonons with their ground state (8 atoms, 32 k-points): 12 min on 16 vCPUs (Intel Xeon).", "Our DFT code, r²SCAN DFPT Γ-point phonons with their ground state (8 atoms, 32 k-points): 98 s on 4 vCPUs (Intel Xeon).", "Our DFT code, r²SCAN DFPT Γ-point phonons with their ground state (8 atoms, 147 k-points): 57 s on 16 vCPUs (AMD EPYC).", "Together these used 3.6 vCPU-hours."]}}